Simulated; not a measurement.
{"formula": "SrFe5As3", "space_group": "Cmcm", "property": "electric field gradients and quadrupole couplings", "method": {"name": "r²SCAN", "program": "dft", "known_error": "In our tests on 74 crystals, none a known magnet or with a U, 83 quadrupole couplings lay typically 10% from the measured ones, but small ones can be far off, and in four salts with nearly degenerate d orbitals Fe's Mössbauer splittings were mostly 1.6 to 3 times too large."}, "notes": ["The gradients are for atoms at rest. Vzz is the tensor's principal value of largest size. A coupling is the size of eQVzz/h, for the isotope's tabulated quadrupole moment Q (Stone, IAEA, INDC(NDS)-0833, 2021). A site's number counts its element's sites in the structure's order.", "At Sr, Fe1, Fe2 and Fe3, a coarser mesh of k-points may change the gradient by up to a quarter, or by 0.04 × 10²¹ V/m² where it is small.", "The gradients are those of the magnetic state, whose order, uneven filling of the orbitals or slight distortion can give a site a gradient or an asymmetry that the structure's symmetry forbids. Where it makes a site's atoms differ, the largest is given. An NQR line leaves out the hyperfine field of that order, which would split it.", "The remaining notes are on the crystal's structure and ground state.", "r²SCAN puts the magnetic metals Cr, Fe and Co too low in energy beside many of their compounds, so one that has been made can seem unstable, most of all where that element is among its competing phases.", "r²SCAN can give a metal moments that are too large, or that the real one lacks, and can choose the wrong order."], "caution": "Some of these results are doubtful; see the notes after them.", "values": {"sites": {"Sr": {"Vzz_1e21_V_per_m2": -2.06, "asymmetry": 0.36, "isotope": "87Sr", "quadrupole_coupling_size_MHz": 15.2, "highest_NQR_line_MHz": 2.5}, "Fe1": {"Vzz_1e21_V_per_m2": -8.72, "asymmetry": 0.77}, "Fe2": {"Vzz_1e21_V_per_m2": -2.59, "asymmetry": 0.48}, "Fe3": {"Vzz_1e21_V_per_m2": -3.13, "asymmetry": 0.47}, "As1": {"Vzz_1e21_V_per_m2": -2.38, "asymmetry": 0.96, "Vzz_axis": "along a", "isotope": "75As", "quadrupole_coupling_size_MHz": 17.9, "highest_NQR_line_MHz": 10.2}, "As2": {"Vzz_1e21_V_per_m2": -3.69, "asymmetry": 0.32, "Vzz_axis": "towards a neighbouring Fe", "isotope": "75As", "quadrupole_coupling_size_MHz": 27.8, "highest_NQR_line_MHz": 14.1}}}, "structure": {"cell": {"a": 3.76, "b": 12.524, "c": 12.72}, "sites": [["Sr", "4c", 0, 0.1618, 0.25], ["Fe", "4a", 0, 0, 0], ["Fe", "8f", 0, 0.1832, 0.5658], ["Fe", "8f", 0, 0.4368, 0.1343], ["As", "4c", 0, 0.8811, 0.25], ["As", "8f", 0, 0.3759, 0.5576]], "relaxed_in": "r²SCAN", "starting_structure": "a calculated one from the Open Quantum Materials Database"}, "ground_state": {"method": "r²SCAN", "program": "dft", "energy_above_hull_meV_per_atom": 62, "magnetic_order": "antiferromagnetic"}, "notes_on_the_results": {"notes": ["By Löwdin's projections, As1's p orbital along the axis of Vzz holds 1.39 electrons, and the two across it 1.37 each on average; As2's p orbital along the axis of Vzz holds 1.41 electrons, and the two across it 1.36 each on average. These counts move charge from anions to cations, so they compare only between sites with like neighbours, and to about 0.03 electron. In our tests an imbalance of under 0.2 electron followed the gradient poorly.", "Where the asymmetry is near 1, Vzz's sign and axis say little."]}, "run_times": {"this_property": ["r²SCAN single point with electric field gradients, 2 runs (36 atoms, spin-polarised): 84 s (108 k-points) and 2.9 min (162 k-points) on 16 vCPUs.", "r²SCAN single point (36 atoms, 162 k-points, spin-polarised): 3.6 min on 16 vCPUs (Intel Xeon).", "Together these used 2.1 vCPU-hours."]}}